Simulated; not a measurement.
{"formula": "TmIn3", "space_group": "Pm-3m", "property": "relaxed structure and ground state", "method": {"name": "PBE+D3", "program": "our DFT code", "in_general": "The crystal is relaxed with density functional theory in our DFT code, a plane-wave PAW code, using PBE+D3, with spin. That is PBE, a GGA functional, with the D3(BJ) correction for dispersion forces. DFT starts from a learned potential's guess (PET-MAD or PET-OMat) where that lies near the starting structure, and from the starting structure too where the guess goes far. A few collinear magnetic orders are tried wherever a moment survives, and the relaxation keeps the starting symmetry unless such an order lowers it. All this is at 0 K, for perfectly ordered crystals, without zero-point energy, spin–orbit coupling or a Hubbard U.", "caveats": ["Holding 4f in the core can leave false steps in formation energy against La and Lu, which keep it in the valence. We haven't measured them in PBE+D3. A frozen 4f shell overstates the lanthanides' contraction. In our r²SCAN tests against measured cells, insulators' volumes were typically 2% too large with Pr or Nd and 1 to 2% too small with Dy to Tm, against 0.5% too large with Y, La or Lu.", "Our PAW files hold the 4f electrons of Tm in the core, as those of a trivalent ion, so its 4f moments and levels are left out unless a method treats that shell by name."]}, "notes": ["Tm is calculated as trivalent, with its 4f electrons held in the core, so their moment and levels are left out. Its PAW file is pslibrary's, regenerated by Quantum ESPRESSO 7.5's atomic code with an added f projector that was set by agreement with VASP.", "Holding 4f in the core can leave false steps in formation energy against La and Lu, which keep it in the valence. We haven't measured them in PBE+D3. A frozen 4f shell overstates the lanthanides' contraction. In our r²SCAN tests against measured cells, insulators' volumes were typically 2% too large with Pr or Nd and 1 to 2% too small with Dy to Tm, against 0.5% too large with Y, La or Lu."], "structure": {"cell": {"a": 4.554}, "sites": [["Tm", "1a", 0, 0, 0], ["In", "3c", 0, 0.5, 0.5]], "relaxed_in": "PBE+D3", "starting_structure": "a measured one from the Crystallography Open Database", "before_relaxation": {"space_group": "Pm-3m", "cell": {"a": 4.549}, "sites": [["Tm", "1a", 0, 0, 0], ["In", "3c", 0, 0.5, 0.5]]}}, "values": {"volume_Å3_per_atom": 23.62, "density_g_per_cm3": 9.02, "formation_energy_eV_per_atom": -0.413, "band_gap_eV": 0.0, "magnetic_order_without_4f_moments": "none"}, "measured": ["Measured at an unlisted temperature: a = 4.549 Å (Yatsenko et al., Journal of the Less-Common Metals 90, 95, 1983; COD 1539395). The relaxed volume is 0.3% larger."], "notes_on_the_results": {"notes": ["Relaxed TmIn₃: space group Pm-3m, 4 atoms in the primitive cell, 23.62 Å³ per atom, 9.02 g/cm³", "Neighbours: Tm has 12 In at 3.22 Å [cuboctahedron]. In has 4 Tm at 3.22 Å and 8 In at 3.22 Å [cuboctahedron].", "Formation energy: −0.413 eV per atom, from hcp Tm (space group P6_3/mmc) and fcc In (space group Fm-3m, not its usual form).", "Magnetism: no moments. No lower state came from starting with parallel or opposed spins. Tm's 4f moment is left out, since its 4f electrons are held in the core.", "Band gap (PBE+D3): none, so it is a metal. The density of states at the Fermi level, averaged over about 0.1 eV, is 0.49 per eV per atom."]}, "run_times": {"this_calculation": ["Our DFT code, PBE+D3 single point, 8 runs: from 2 s (4 atoms, 500 k-points, light settings) to 14 s (8 atoms, 216 k-points, spin-polarised, light settings) on 4 vCPUs (Intel Xeon), summing to 50 s.", "Our DFT code, PBE+D3 relaxation, 2 runs (4 atoms): 13 s (500 k-points, 7 steps) and 21 s (2,916 k-points, 4 steps) on 4 vCPUs (Intel Xeon).", "Our DFT code, PBE+D3 single point with band energies (4 atoms, 500 k-points, bands at 91 k-points): 5 s on 4 vCPUs (Intel Xeon).", "s-dftd3, D3 dispersion energies at several volumes (4 atoms): 1 s on 4 vCPUs (AMD EPYC).", "Together these used 6.0 vCPU-minutes."]}}